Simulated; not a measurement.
{"material": "amorphous Zn₄₆Sn₂₃Ge₁₇W₁₄ oxide", "nominal_atomic_percent": {"Ge": 6.34, "O": 62.69, "Sn": 8.58, "W": 5.22, "Zn": 17.16}, "how_its_cells_were_made": "The learned potential PET-MAD-S 1.6 cooled 6 melts of about 99 atoms (starting temperature 3000 to 3600 K) at 67 to 78 K/ps, with its pressure corrected to DFT's, to 45% of their starting temperature, and then to 300 K in a few ps. VASP, in r²SCAN+rVV10 without spin, then relaxed each glass's atoms and volume at 0 K. Springs kept the hot anions from pairing. So fast a quench leaves more disorder than a real glass has, and the composition may really crystallise or unmix.", "cell": "Number 1 of 6. One cell's values scatter about the glass's.", "atoms_in_the_cell": {"Ge": 6, "O": 62, "Sn": 9, "W": 5, "Zn": 17}, "structure": {"method": "A learned potential's quench, last relaxed in r²SCAN+rVV10 by our DFT code.", "cubic_cell_side_angstrom": 10.835, "positions_angstrom": {"Ge": [[6.93, 9.05, 3.04], [9.5, 0.65, 1.28], [3.29, 7.31, 6.32], [0.1, 8.64, 9.07], [6.6, 0.27, 8.43], [10.58, 9.37, 6.04]], "O": [[1.28, 10.17, 6.14], [6.94, 6.66, 7.18], [3.11, 9.95, 10.68], [3.88, 8.72, 5.48], [7.37, 5.13, 4.74], [6.36, 9.86, 7.19], [4.57, 0.62, 1.54], [0.05, 10.75, 2.1], [9.97, 5.55, 3.71], [0.5, 2.95, 2.2], [3.02, 2.59, 3.33], [10.07, 4.11, 9.9], [5.47, 1.47, 7.42], [3.79, 7.11, 8.01], [4.13, 0.77, 5.15], [6.37, 8.66, 1.38], [6.15, 5.84, 1.9], [5.25, 5.36, 10.04], [10.05, 9.13, 10.52], [9.56, 0.0, 5.89], [3.58, 7.3, 0.45], [1.59, 4.38, 5.38], [7.41, 7.02, 10.2], [5.78, 2.91, 2.74], [8.37, 4.36, 2.02], [3.56, 5.06, 2.29], [8.1, 10.52, 1.02], [1.96, 6.35, 3.78], [5.42, 0.53, 9.77], [1.69, 7.92, 9.46], [7.72, 4.14, 7.93], [0.76, 1.43, 4.38], [10.47, 8.19, 4.72], [1.72, 4.94, 8.78], [0.99, 5.56, 0.72], [2.74, 1.42, 9.35], [1.58, 7.22, 6.42], [1.16, 8.24, 1.9], [6.94, 7.57, 3.99], [2.1, 1.3, 0.92], [10.27, 5.37, 6.64], [8.89, 1.71, 2.57], [8.05, 1.23, 8.36], [4.11, 3.82, 7.74], [8.43, 9.84, 3.58], [2.5, 10.71, 3.06], [4.4, 2.9, 0.12], [5.67, 10.07, 3.7], [10.04, 8.58, 7.51], [5.22, 8.41, 9.68], [3.43, 9.79, 8.04], [10.24, 6.83, 9.35], [0.49, 10.46, 8.86], [8.83, 7.69, 1.95], [2.47, 1.91, 6.74], [4.64, 3.44, 5.16], [6.7, 1.5, 4.74], [9.3, 2.68, 4.94], [7.68, 9.7, 9.28], [10.81, 2.41, 7.83], [9.95, 1.41, 10.61], [4.19, 6.03, 5.43]], "Sn": [[5.04, 1.2, 3.4], [8.5, 0.84, 4.38], [3.19, 4.66, 4.22], [0.41, 6.22, 5.13], [8.18, 8.68, 0.21], [7.95, 6.08, 2.91], [5.6, 6.99, 0.37], [9.73, 3.57, 3.16], [2.3, 6.63, 1.83]], "W": [[0.35, 5.43, 9.88], [4.0, 1.21, 10.74], [1.63, 1.57, 2.84], [4.17, 2.43, 6.66], [3.45, 8.68, 9.4]], "Zn": [[5.31, 10.07, 5.69], [2.69, 10.13, 4.86], [10.3, 8.73, 2.78], [6.83, 5.43, 8.91], [7.0, 8.24, 8.15], [6.09, 6.52, 5.46], [0.94, 1.45, 10.07], [3.74, 5.32, 8.87], [5.18, 4.17, 1.43], [9.39, 0.08, 9.14], [1.84, 9.9, 1.33], [6.65, 3.45, 4.38], [1.97, 0.3, 7.77], [8.38, 5.27, 6.54], [0.84, 4.0, 7.14], [10.76, 1.67, 6.1], [9.03, 2.94, 8.47]]}}, "density": {"method": "The volume that VASP's r²SCAN+rVV10 gave after the learned potential's quench.", "known_error": "It was 4% from the measured density (root mean square) in 45 oxide glasses and dense films.", "g_per_cm3": 5.91}, "thermal_conductivity": {"method": "Calculated by the harmonic theory of Allen and Feldman, in r²SCAN+rVV10 without spin, by our plane-wave PAW DFT code. That relaxed the cell's atoms again at its volume, to 0.003 eV/Å, and found its force constants by perturbation theory, at 500 eV and Γ. They were interpolated to 4×4×4 wavevectors, with the long-ranged forces of the Born charges. A mode's diffusivity sums its couplings to the others by the heat flux, and we gave that sum's delta function a Gaussian's standard deviation of 1 meV, which is four spacings of the lower half of the modes. The modes have Bose–Einstein statistics, and the structure is frozen at every temperature. Anharmonicity, the long free paths of sound waves, any electrons' heat and a film's interfaces are left out.", "known_error": "It usually reads low, and it failed its check on films. For about 55 bulk oxide glasses at room temperature, it gave a median 0.8 of the measured value, and 0.65 to 1.1 for eight in ten. About a quarter of those were measured as diffusivities, which we multiplied by our own heat capacities. For 19 oxide and nitride films the median was 0.8 too, but that range was 0.5 to 1.6, and it predicted the changes between one laboratory's films no better than assuming none. In–Zn and In–Ga–Zn oxides read 0.45 to 0.75, and no oxide of Hf or Zr could be checked. Other temperatures are nearly unchecked, and the cold values can be much lower still, as Si₃N₄'s was at 100 K.", "at_300_k_w_per_m_k": 0.658, "along_x_y_and_z_at_300_k_w_per_m_k": [0.638, 0.683, 0.653], "by_temperature_w_per_m_k": {"100 K": 0.392, "150 K": 0.504, "200 K": 0.576, "250 K": 0.624, "300 K": 0.658, "400 K": 0.7, "500 K": 0.723, "600 K": 0.738}}, "dielectric_response": {"method": "Perturbation theory in r²SCAN+rVV10 by our DFT code, on a shifted 2×2×2 mesh, with the ions' part from the harmonic modes at Γ. One soft mode can dominate that part in a cell.", "known_error": "These weren't themselves checked against measurements. In 356 oxide cells both constants were a median 2% above those of a method in VASP, whose static constant erred by about 25% against measured oxides. That one was 1.6 to 1.8 times too high for five of nine films with much La or Zr, and only 0.4 to 0.6 of the four highest measured constants, those of Nb₂O₅, SrTa₂O₆, LaLuO₃ and a bismuth borate.", "electronic_dielectric_constant": 3.89, "static_dielectric_constant": 13.0, "mean_born_charges_e": {"Ge": 3.69, "O": -1.98, "Sn": 4.01, "W": 5.36, "Zn": 2.22}}, "run_times": ["r²SCAN+rVV10 relaxation, perturbation theory with a field and Allen–Feldman sums in our DFT code (99 atoms): 654 s on 16 vCPUs (AMD EPYC)."]}